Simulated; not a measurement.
{"formula": "SrLaGaO4", "space_group": "I4mm", "property": "point defect", "of": {"defect": "La on Sr's site"}, "method": {"name": "r²SCAN supercell at one k-point, searched from several starting structures in PBEsol, corrected for its size, and set against HSE06's band edges", "program": "VASP 6.6.1, with our DFT code for the band edges and the permittivity, and pydefect 0.10.1 for the correction"}, "notes": ["Charges from +1 to −1 were calculated, in a supercell of 63 atoms whose images lie 10.3 Å apart. There, at one mean-value k-point, away from Γ, VASP relaxed ten defect structures with PBEsol, and then, with r²SCAN, the best at each charge that the defect held. A relaxation stops, often at its first step in the second functional, once it is predicted to gain under 4 meV more in the first or 8 meV in the second, and that gain is counted. One that runs out of steps may have up to 50 meV left. The size correction (after Kumagai and Oba) uses a static permittivity of 21 to 29 by axis.", "The remaining notes are on the crystal's structure and ground state.", "The gap in r²SCAN is typically 20 to 30% too narrow, by our tests."], "caution": "Some of these results are doubtful; see the notes after them.", "structure": {"cell": {"a": 3.849, "c": 12.575}, "sites": [["Sr", "2a", 0, 0, 0], ["La", "2a", 0, 0, 0.2836], ["Ga", "2a", 0, 0, 0.6353], ["O", "2a", 0, 0, 0.4739], ["O", "2a", 0, 0, 0.8068], ["O", "4b", 0, 0.5, 0.147]], "relaxed_in": "r²SCAN", "starting_structure": "a calculated one from the Materials Project"}, "values": {"host_band_gap_eV": 4.79, "stable_charges": [1, 0], "further_charges_may_be_stable": true, "transition_levels": [{"charges": "+1/0", "above_valence_band_eV": 4.77, "below_conduction_band_eV": 0.01, "kind": "shallow donor"}], "formation_energy_with_fermi_level_at_valence_band_top_eV": {"+1": -3.15, "0": 1.62}, "formation_energy_with_fermi_level_in_mid_gap_eV": -0.76, "growth_for_these_energies": {"favours_the_defect": "most", "chemical_potentials_from_elements_at_0_K_eV": {"La": -3.65, "Sr": -2.31}, "in_equilibrium_with": ["solid La₃GaO₆ from the Materials Project", "solid Sr₂Ga₂O₅ from the Materials Project", "solid SrGa₄ from the Materials Project"]}, "opposite_growth": {"chemical_potentials_from_elements_at_0_K_eV": {"La": -7.61, "Sr": -4.85}, "in_equilibrium_with": ["O₂ gas at 1000 K and 1 bar", "solid Sr₄Ga₂O₇ (structure by analogy)"], "adds_to_formation_energy_eV": 1.42}}, "ground_state": {"method": "r²SCAN", "program": "our DFT code", "energy_above_hull_meV_per_atom": 0, "magnetic_order": "none"}, "notes_on_the_results": {"notes": ["Aligned by the mean electrostatic potential, HSE06's valence-band top lies 0.75 eV below r²SCAN's, and its conduction-band bottom 0.28 eV above r²SCAN's, whose gap is 3.76 eV with the supercell's settings. Unless it is said below, a deep level stays put while those edges move, so its depth changes by that edge's shift.", "The level (+1/0) is shallow: no deeper state of its electron was found by a search that began in PBEsol, and a hydrogen-like model with a calculated band mass of 0.68 free-electron masses binds it by roughly 0.013 eV.", "At a charge of +1, it has 9 O at 2.33 to 2.65 Å, where Sr had 9 O at 2.43 to 2.74 Å.", "Where La has a partly filled d or f shell, its levels are less sure, since r²SCAN misplaces such a shell. Much of the conduction-band bottom lies on La, whose 4f levels r²SCAN misplaces, so the defect's levels are less sure than usual. At a charge of −1 the extra electrons spread widely from each of the search's usual starting structures that settled in PBEsol, whose conduction band lies too low. So four distorted starting structures were relaxed again at a k-point where that band lies 0.27 eV higher. None gave a settled structure with those electrons localised in the gap. A DX centre isn't ruled out.", "With the Fermi level at the valence-band top, the formation energy is 7.20 eV at a charge of −1. By these runs that charge is never stable, and in a larger cell the defect may not keep it.", "O₂ is taken as no richer than at 1000 K and 1 bar, and all else is at 0 K. With the Fermi level less than 3.15 eV above the valence-band top its energy is below zero, so it would form until it had pushed the Fermi level back.", "Only the nearest neighbours are listed, so longer bonds may be left out. HSE06 often makes so wide a gap too narrow, by a few tenths of an eV or, in the widest, by over 2 eV, so levels may lie further from one edge or both than is given, and one just inside the true gap may be missed. The edges' error also passes into the formation energies of charged states, and of those with a shallow or localised carrier."], "on_the_method": {"known_error": "This sort of defect wasn't checked systematically, but donors' levels deeper than 0.1 eV were 0.4 eV from measured ones on average, and anion vacancies' 0.6 eV; formation energies were 0.5 eV off for Schottky and Frenkel pairs, nearly all in halides, and a like calculation of neutral oxygen vacancies was 0.8 eV off."}}, "run_times": {"this_property": ["Our DFT code, r²SCAN single point (7 atoms, 100 k-points): 5 s on 4 vCPUs (Intel Xeon).", "Our DFT code, HSE06 single point with band energies (7 atoms, 75 k-points, bands at 4 k-points): 23 s on 16 vCPUs (Intel Xeon).", "Our DFT code, r²SCAN single point with band energies (7 atoms, 243 k-points, bands at 4 k-points): 5 s on 4 vCPUs (Intel Xeon).", "Our DFT code, r²SCAN DFPT Γ-point phonons, permittivity and Born charges with their ground state (7 atoms, 100 k-points, further k-points of its own for the field's response): 29 s on 4 vCPUs (AMD EPYC).", "pydefect, finite-size charge corrections, 13 runs: 2 to 3 s each on 4 vCPUs, summing to 31 s.", "Its runs, timed or not, include those on the perfect crystal, and any on an element, but not those behind its hull of competing phases."]}}